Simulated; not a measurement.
{"formula": "SrGaPO", "space_group": "P6_3mc", "property": "relaxed structure and formation energy", "method": {"name": "r²SCAN", "program": "dft", "known_error": "On compounds other than oxides and halides in our tests, it missed measured formation enthalpies by 0.06 eV per atom and volumes by 1.6% on average. Its competing phases and elements may have used one too. Put on one zero, their energies agreed within 0.13 meV per atom in nine of ten, but about one magnetic run in fifty ended in another state."}, "notes": ["A learned potential took the relaxation's first steps, and DFT finished it. No distortion of lower symmetry was looked for, except any that an order of spins or orbitals brings, so the crystal may be unstable against one.", "The hull is built from a list of measured and predicted phases of these elements, in the same method. Most of those were relaxed by a learned potential and then loosely by DFT, which in a few left the potential's cell as it was.", "Our list of phases has no other structure of this formula, so none was compared.", "The gap in r²SCAN is typically 20 to 30% too narrow, by our tests."], "values": {"formation_energy_eV_per_atom": -1.813, "energy_above_hull_meV_per_atom": 0, "cohesive_energy_eV_per_atom": 4.53, "band_gap_eV": 2.38, "gap_is_direct": false, "least_direct_gap_eV": 2.41, "density_g_per_cm3": 4.33, "volume_Å3_per_atom": 19.59, "magnetic_order": "none", "dimensions_of_bonding": 3, "is_polar": true, "nearest_neighbours_Å": {"Ga–O": 1.86, "Ga–P": 2.41, "Sr–O": 2.41}, "neighbours": {"Sr": "3 O at 2.41 Å and 3 P at 3.28 Å [1 more P at 3.49 Å]", "Ga": "1 O at 1.86 Å and 3 P at 2.41 Å [GaOP₃ tetrahedron]", "P": "3 Ga at 2.41 Å and 3 Sr at 3.28 Å", "O": "1 Ga at 1.86 Å and 3 Sr at 2.41 Å"}, "shortest_distances_of_other_pairs_Å": {"Sr–Ga": 3.51, "Sr–Sr": 3.93, "Ga–Ga": 3.93}, "lowest_mixture_of_other_formulas": [{"formula": "Sr3(PO4)2", "space_group": "R-3m", "share_of_atoms": 0.406, "formation_energy_eV_per_atom": -3.162, "structure_is_from": "the Materials Project"}, {"formula": "Sr3Ga2P4", "space_group": "C2/c", "share_of_atoms": 0.281, "formation_energy_eV_per_atom": -1.054, "structure_is_from": "the Materials Project"}, {"formula": "SrGa4", "space_group": "I4/mmm", "share_of_atoms": 0.156, "formation_energy_eV_per_atom": -0.479, "structure_is_from": "the Materials Project"}, {"formula": "SrGa2P2", "space_group": "P2/m", "share_of_atoms": 0.156, "formation_energy_eV_per_atom": -0.803, "structure_is_by_analogy": true}], "energy_above_that_mixture_meV_per_atom": -32}, "structure": {"cell": {"a": 3.932, "c": 11.705}, "sites": [["Sr", "2b", "1/3", "2/3", 0], ["Ga", "2a", 0, 0, 0.2289], ["P", "2b", "1/3", "2/3", 0.2979], ["O", "2a", 0, 0, 0.0703]], "relaxed_in": "r²SCAN", "before_relaxation": {"source": "a guess, made by putting other elements into another crystal's structure, and relaxing or resizing it with learned potentials", "space_group": "P6_3mc", "cell": {"a": 3.921, "c": 11.676}, "sites": [["Sr", "2b", "1/3", "2/3", 0], ["Ga", "2a", 0, 0, 0.2307], ["P", "2b", "1/3", "2/3", 0.2994], ["O", "2a", 0, 0, 0.0718]]}}, "notes_on_the_results": {"notes": ["Through its 3 P and 3 O, Sr shares edges with 6 Sr and 3 Ga, and corners with 6 Ga. Through its 3 P and 1 O, Ga shares edges with 3 Sr, and corners with 6 Sr and 6 Ga (Ga–P–Ga 109°).", "The formation energy is relative to fcc Sr (ferromagnetic in r²SCAN, unlike the real metal; the moments lower that metal by about 8 meV per Sr atom), α-Ga, black P (measured enthalpies usually start from red P or else from white P, which lies higher) and O₂ molecules.", "The relaxed crystal is itself among the listed phases, one built by analogy with a form of SrGaAsO.", "No moments survive from a start with parallel spins.", "The band gap is indirect, from Γ to M. The least direct gap lies at Γ."]}, "run_times": {"relaxation_and_ground_state": ["The learned potential PET-MAD, first guess at the structure, which DFT may not use (8 atoms): 10 s on 4 vCPUs (AMD EPYC).", "r²SCAN single point, 2 runs (8 atoms): 7 s (72 k-points, spin-polarised) and 10 s (400 k-points) on 4 vCPUs (AMD EPYC).", "r²SCAN relaxation (8 atoms, 72 k-points, 6 steps): 15 s on 4 vCPUs (AMD EPYC).", "r²SCAN single point with band energies, 3 runs (8 atoms, 72 k-points): from 7 s (bands at 10 k-points) to 13 s (bands at 63 k-points) on 4 vCPUs (AMD EPYC), summing to 28 s.", "Together these used 4.7 vCPU-minutes."]}}